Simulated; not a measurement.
{"material": "amorphous As₂₉Sb₂₄Se₄₇", "family": "chalcogenide glasses", "design": {"Ge": 0, "As": 29, "Sb": 24, "Si": 0, "Ga": 0, "chalcogens": {"Se": 100}}, "nominal_atomic_percent": {"As": 29, "Sb": 24, "Se": 47.0}, "method": "A learned potential (a NEP fitted to r²SCAN-D3) cooled 16 melts of about 400 atoms from 1400 K at 0.5 K/ps in LAMMPS. The melts were cooled under 0.1 GPa, which was then released. The densities and neighbours are the potential's, at 300 K, over the 16 that stayed amorphous. The mean coordination counts an atom's neighbours, which lie within 1.18 times the sum of the covalent radii. The neighbours are counted in the same way. The rest are means over small cells, which the potential quenched faster. r²SCAN-D3 in the DFT code relaxed the atoms without spin, in a cell whose volume the potential had set, and HSE06 was run on the result. A gap lies between a cell's highest filled and lowest empty levels at Γ. The gap without tail states leaves about four orbitals per hundred atoms out of each band. The formation energy is from the elements' crystals, with no correction. The quench is many orders of magnitude faster than any real melt's, and the glass has no hydrogen or pores, so a deposited film may be denser or lighter. This composition may crystallise or unmix when it is really melted. In tests r²SCAN-D3 lowered the potential's resting cells by 20 to 75 meV/atom, so the potential's structures are approximate. No glass with Sb and without Ge was compared with measurements. In such selenides this potential has given Sb four Se at 2.72 Å, where measured Ge–Ga–Sb–Se glasses have three at 2.58 Å, so this network may be its artefact.", "check_against_measurements": {"summary": "This method's density was compared with 44 bulk chalcogenide glasses. It was 5% low on average and 12% low at worst, and a change between any two was off by 4.4% (root mean square). Between like glasses of one series it did no better than keeping the volume of an atom constant. The error follows the composition, for a reason that is unchecked. Ge–As–Se glasses with at most 25% Ge and at least 60% Se were 6 to 10% too light and GeS₂ 12%, while selenides with 33 to 40% Ge were within 2%, glasses with Ga within about 3%, and tellurides 0 to 5% too light. The number density is the same quantity over the known mean mass, so it has the same errors. No deposited film was compared, and nor was any gap, formation energy or coordination number.", "properties": {"density": {"bar": "met", "least_change_taken_as_resolved": "13%"}, "number density": {"bar": "met", "least_change_taken_as_resolved": "13%"}}}, "density_g_per_cm3": {"mean": 4.843, "standard_error": 0.009}, "atoms_per_nm3": {"mean": 33.118, "standard_error": 0.062}, "mean_coordination": {"mean": 2.634, "standard_error": 0.007}, "formation_energy_ev_per_atom": {"mean": -0.071, "standard_error": 0.003}, "r2scan_gap_ev": {"mean": 0.924, "standard_error": 0.106}, "r2scan_gap_without_tail_states_ev": {"mean": 1.501, "standard_error": 0.034}, "hse06_gap_ev": {"mean": 1.252, "standard_error": 0.129}, "hse06_gap_without_tail_states_ev": {"mean": 1.888, "standard_error": 0.037}, "each_glass_density_g_per_cm3": [4.814, 4.869, 4.843, 4.849, 4.755, 4.8, 4.887, 4.875, 4.799, 4.874, 4.855, 4.85, 4.876, 4.828, 4.88, 4.832], "neighbours": {"As": {"As": {"number": 1.651, "distance_angstrom": 2.508}, "Sb": {"number": 0.317, "distance_angstrom": 2.747}, "Se": {"number": 1.089, "distance_angstrom": 2.426}}, "Sb": {"As": {"number": 0.383, "distance_angstrom": 2.747}, "Sb": {"number": 0.039, "distance_angstrom": 2.967}, "Se": {"number": 2.771, "distance_angstrom": 2.666}}, "Se": {"As": {"number": 0.672, "distance_angstrom": 2.426}, "Sb": {"number": 1.415, "distance_angstrom": 2.666}}}, "small_cells": {"asked": 6, "relaxed": 6, "with_hse06": 6, "whose_relaxation_ended_early": 0, "with_crystalline_order": 0}, "run_times": ["a learned potential's quench at 0.5 K/ps in LAMMPS, 4 melts to a run, 4 runs (400 atoms): 4,944 to 6,389 s each on 4 vCPUs (AMD EPYC).", "a learned potential's quench of 6 small cells in LAMMPS (79 atoms): 251 s on 4 vCPUs (Intel Xeon).", "r²SCAN-D3 relaxation, 6 runs (79 to 80 atoms): 182 to 438 s each on 16 vCPUs (AMD EPYC).", "r²SCAN-D3 single point, 6 runs (79 to 80 atoms): 9 to 16 s each on 16 vCPUs (AMD EPYC).", "HSE06 single point, 6 runs (79 to 80 atoms): 28 to 82 s each on 16 vCPUs (AMD EPYC, Intel Xeon)."]}